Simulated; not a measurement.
{"formula": "CsNiInF6", "space_group": "Imma", "property": "effective masses", "method": {"name": "r²SCAN+U without spin–orbit coupling or phonons, as the bare bands' conductivity masses, averaged over each edge's carriers at 300 K", "program": "The DFT code and BoltzTraP2 26.3.1"}, "notes": ["A carrier's mass is the harmonic mean over directions.", "The distance to the next band is the least at one k-point, among the states within 0.1 eV of the edge.", "Spin–orbit coupling on its heavy atoms can change the masses markedly.", "The moments are held in their order, which a real crystal may have lost at 300 K. Another order, even of nearly the same energy, can halve or double a heavy mass.", "Values are capped at 50 mₑ. A heavier mass is only rough, and the interpolation's noise can make it far too light.", "These masses can depend strongly on the U, and with the same U two codes differed by a quarter in one of our tests. Real carriers in such a crystal may hop as small polarons, which are left out.", "The remaining notes are on the crystal's structure and ground state.", "In our tests on five chlorides and bromides, the gap in r²SCAN with a U was up to 1.5 eV too narrow. We have tested no fluoride, whose gap may be several eV too narrow.", "r²SCAN+U can choose the wrong magnetic order, or give one to a crystal that really has none."], "caution": "Some of these results are doubtful; see the notes after them.", "structure": {"cell": {"a": 7.44, "b": 7.725, "c": 10.626}, "sites": [["Cs", "4e", 0, 0.25, 0.5953], ["Ni", "4c", 0.25, 0.25, 0.25], ["In", "4a", 0, 0, 0], ["F", "4e", 0, 0.25, 0.3087], ["F", "4e", 0, 0.25, 0.9192], ["F", "16j", 0.2053, 0.0623, 0.1214]], "relaxed_in": "r²SCAN+U (U = 2.4 eV on Ni)", "starting_structure": "a calculated one from the Alexandria database"}, "values": {"electron_mass_mₑ": 0.61, "electron_masses_by_direction_mₑ": {"along b": 0.56, "along c": 0.63, "along a": 0.64}, "electron_density_of_states_mass_mₑ": 0.6, "effective_density_of_conduction_states_at_300_K_per_cm3": 1.2e+19, "conduction_bottom_at": "Γ", "distance_to_the_next_conduction_band_of_its_spin_eV": 1.14, "hole_mass_mₑ": 5.3, "hole_masses_by_direction_mₑ": {"along a": 1.8, "along c": "over 50", "along b": "over 50"}, "hole_density_of_states_mass_mₑ": 13, "effective_density_of_valence_states_at_300_K_per_cm3": 1.1e+21, "valence_top_at": "Γ", "distance_to_the_next_valence_band_of_its_spin_eV": 0.06}, "ground_state": {"method": "r²SCAN+U", "program": "dft", "energy_above_hull_meV_per_atom": 0, "magnetic_order": "antiferromagnetic"}, "notes_on_the_results": {"notes": ["Holes, whose edge lies at Γ: 1.78 mₑ along a, 230 along c and 270 along b, with a harmonic mean of 5.27. Their density-of-states mass, with all bands and valleys, is 12.6 mₑ. At the edge's own wavevector, the next band of its spin lies 0.10 eV lower. Among the states within 0.1 eV of the edge, that vertical distance falls to about 0.06 eV."], "on_the_method": {"known_error": "We have no test on magnets or on bands as narrow as its holes', whose masses depend strongly on the functional and the U, and whose real carriers often hop as small polarons."}}, "run_times": {"this_property": ["r²SCAN+U single point with band energies, 6 runs (18 atoms, 5×5×5 k-mesh, spin-polarised): from 10 s (bands at 1 k-point) to 71 s (bands at 292 k-points) on 16 vCPUs, summing to 4.4 min.", "BoltzTraP2, band interpolation and Boltzmann transport (18 atoms, 10 bands, 569 irreducible k-points): 8 s on 4 vCPUs (AMD EPYC).", "Together these used 71 vCPU-minutes."]}}